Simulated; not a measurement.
{"formula": "Ba2LaNb5O15", "space_group": "P4/mbm", "property": "Bader charges", "method": {"name": "r²SCAN, with Bader's analysis of the density", "program": "our DFT code", "known_error": "In our tests on over 100 crystals, our DFT code's and VASP's mean charges of an element differed by 0.01 e in the median, and by about 0.3 e at most, in perchlorates, where our DFT code's match a calculation with all the electrons."}, "notes": ["Sites are numbered by element in the order of the structure's list, and are given only where an element's atoms differ by 0.05 e or more.", "A Bader charge is not an oxidation state: in a salt it's usually smaller, and in an alloy it also counts how the atoms share the space.", "Our own script averages the atoms' charges, and gives any maximum of the density on a bond between two like atoms of a non-metal or metalloid to those atoms.", "Electrons between the atoms, as in an electride, count as an atom's unless the density has a maximum there."], "values": {"mean_charges_e": {"Ba": 1.65, "La": 2.17, "Nb": 2.76, "O": -1.29}, "charges_of_unlike_sites_e": {"O1": -1.25, "O2": -1.3, "O3": -1.28, "O4": -1.27, "O5": -1.31}, "mean_basin_volumes_Å3": {"Ba": 23.6, "La": 17.4, "Nb": 9.3, "O": 13.6}}, "structure": {"cell": {"a": 12.585, "c": 3.987}, "sites": [["Ba", "4g", 0.1666, 0.6666, 0], ["La", "2a", 0, 0, 0], ["Nb", "2c", 0, 0.5, 0.5], ["Nb", "8j", 0.0783, 0.2123, 0.5], ["O", "2d", 0, 0.5, 0], ["O", "4h", 0.2764, 0.7764, 0.5], ["O", "8i", 0.0781, 0.2014, 0], ["O", "8j", 0.0073, 0.6587, 0.5], ["O", "8j", 0.0627, 0.8677, 0.5]], "relaxed_in": "r²SCAN", "starting_structure": "a calculated one from the Materials Project"}, "ground_state": {"method": "r²SCAN", "program": "our DFT code", "energy_above_hull_meV_per_atom": 5, "magnetic_order": "none"}, "notes_on_the_results": {"notes": ["The remaining notes are on the crystal's structure and ground state.", "The ground state's Fermi level lies about 0.7 eV above a gap of about 2.6 eV, with 4 electrons between them for every 46 atoms."]}, "run_times": {"this_property": ["Our DFT code, r²SCAN single point with Bader charges (46 atoms, 144 k-points): 57 s on 16 vCPUs (Intel Xeon)."]}}